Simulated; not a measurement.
{"formula": "CrMnPd4Ga2", "space_group": "P4/mmm", "property": "relaxed structure and formation energy", "method": {"name": "r²SCAN", "program": "dft", "known_error": "On magnetic metals in our tests, it missed measured formation enthalpies by 0.08 eV per atom and volumes by 2% on average. Its competing phases and elements may have used any of our builds. Put on one zero, their energies agreed within 0.13 meV per atom in nine of ten, but about one magnetic run in fifty ended in another state."}, "notes": ["A learned potential took the relaxation's first steps, and DFT finished it. No distortion of lower symmetry was looked for, except any that an order of spins or orbitals brings, so the crystal may be unstable against one.", "The hull is built from a list of measured and predicted phases of these elements, in the same method. Most of those were relaxed by a learned potential and then loosely by DFT, which in a few left the potential's cell as it was.", "In our tests the cohesive energies of 22 transition metals missed by 0.4 eV per atom on average, and a compound carries its elements' errors in proportion.", "The states at the Fermi level are averaged over about 0.1 eV.", "A label such as Ga1 counts that element's sites, in the structure's order.", "Our list of phases has no other structure of this formula, so none was compared.", "r²SCAN puts the magnetic metals Cr, Fe and Co too low in energy beside many of their compounds, so one that has been made can seem unstable, most of all where that element is among its competing phases. In our tests, the formation energies of CoSb, Co₂P, Zr₂Co, HfCo₂, FeGe, FeSi and Cr₃Si lay about 0.1 to 0.2 eV per atom above measured ones, but those of Pt's alloys with Cr or Fe (CrPt₃, FePt, FePt₃ and Fe₃Pt) lay about as far below.", "r²SCAN can give a metal moments that are too large, or that the real one lacks, and can choose the wrong order."], "caution": "Some of these results are doubtful; see the notes after them.", "structure": {"cell": {"a": 4.045, "c": 7.129}, "sites": [["Cr", "1a", 0, 0, 0], ["Mn", "1d", 0.5, 0.5, 0.5], ["Pd", "4i", 0, 0.5, 0.2534], ["Ga", "1b", 0, 0, 0.5], ["Ga", "1c", 0.5, 0.5, 0]], "relaxed_in": "r²SCAN", "before_relaxation": {"source": "a calculated one from the Open Quantum Materials Database", "space_group": "P4/mmm", "cell": {"a": 4.386, "c": 6.212}, "sites": [["Cr", "1a", 0, 0, 0], ["Mn", "1d", 0.5, 0.5, 0.5], ["Pd", "4i", 0, 0.5, 0.2513], ["Ga", "1b", 0, 0, 0.5], ["Ga", "1c", 0.5, 0.5, 0]]}}, "values": {"formation_energy_eV_per_atom": -0.517, "energy_above_hull_meV_per_atom": 25, "cohesive_energy_eV_per_atom": 4.12, "band_gap_eV": 0.0, "states_at_fermi_level_per_eV_per_atom": 0.35, "unenhanced_sommerfeld_coefficient_mJ_per_K2_per_mol_of_atoms": 0.81, "density_g_per_cm3": 9.56, "volume_Å3_per_atom": 14.58, "magnetic_order": "ferrimagnetic", "kind_of_order_is_decided_in_this_method": true, "net_moment_μB_per_formula_unit": 0.39, "dimensions_of_bonding": 3, "is_polar": false, "nearest_neighbours_Å": {"Mn–Pd": 2.68, "Pd–Ga": 2.68, "Cr–Pd": 2.71}, "neighbours": {"Cr": "8 Pd at 2.71 Å and 4 Ga at 2.86 Å [cuboctahedron]", "Mn": "8 Pd at 2.68 Å and 4 Ga at 2.86 Å [cuboctahedron]", "Pd": "2 Mn at 2.68 Å, 4 Ga (2 at 2.68 and 2 at 2.71 Å), 2 Cr at 2.71 Å and 4 Pd at 2.86 Å [cuboctahedron]", "Ga1": "8 Pd at 2.68 Å and 4 Mn at 2.86 Å [cuboctahedron]", "Ga2": "8 Pd at 2.71 Å and 4 Cr at 2.86 Å [cuboctahedron]"}, "lowest_mixture_of_other_formulas": [{"formula": "Pd2Ga", "space_group": "Pnma", "share_of_atoms": 0.375, "formation_energy_eV_per_atom": -0.645, "structure_is_from": "the Materials Project"}, {"formula": "PdGa", "space_group": "P2_13", "share_of_atoms": 0.25, "formation_energy_eV_per_atom": -0.656, "structure_is_from": "the Materials Project"}, {"formula": "MnPd", "space_group": "P4/mmm", "share_of_atoms": 0.25, "formation_energy_eV_per_atom": -0.544, "structure_is_from": "the Materials Project"}, {"formula": "Cr", "share_of_atoms": 0.125}], "energy_above_that_mixture_meV_per_atom": 25}, "notes_on_the_results": {"notes": ["The crystal's relaxation moved far from the starting structure.", "The formation energy is relative to antiferromagnetic bcc Cr, antiferromagnetic δ-Mn (lower in r²SCAN than its usual form), fcc Pd (ferromagnetic in r²SCAN, unlike the real metal; the moments lower that metal by about 10 meV per Pd atom) and α-Ga."]}, "run_times": {"relaxation_and_ground_state": ["The learned potential PET-OMat, first guess at the structure, which DFT may not use (8 atoms): 7 s on 4 vCPUs (AMD EPYC).", "r²SCAN single point, 23 runs (spin-polarised): from 13 s (8 atoms, 72 k-points) to 2.3 min (16 atoms, 200 k-points, light settings) on 4 vCPUs (Intel Xeon), summing to 16 min.", "r²SCAN single point, 9 runs (spin-polarised): from 7 s (16 atoms, 200 k-points, light settings) to 63 s (16 atoms, 360 k-points) on 16 vCPUs, summing to 3.4 min.", "r²SCAN relaxation, 11 runs (spin-polarised): from 9 s (8 atoms, 360 k-points, 9 steps) to 1.9 min (16 atoms, 360 k-points, 5 steps) on 16 vCPUs, summing to 7.0 min.", "r²SCAN single point with band energies (8 atoms, 720 k-points, bands at 175 k-points, spin-polarised): 9 s on 16 vCPUs (AMD EPYC).", "Together these used 3.8 vCPU-hours."]}}